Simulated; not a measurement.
{"formula": "Y12Ni6Te", "space_group": "Im-3", "property": "Bader charges", "method": {"name": "r²SCAN, with Bader's analysis of the density", "program": "our DFT code", "known_error": "In our tests on over 100 crystals, our DFT code's and VASP's mean charges of an element differed by 0.01 e in the median, and by about 0.3 e at most, in perchlorates, where our DFT code's match a calculation with all the electrons."}, "notes": ["A Bader charge is not an oxidation state: in a salt it's usually smaller, and in an alloy it also counts how the atoms share the space.", "Our own script averages the atoms' charges, and gives any maximum of the density on a bond between two like atoms of a non-metal or metalloid to those atoms.", "Electrons between the atoms, as in an electride, count as an atom's unless the density has a maximum there.", "The values leave out spin–orbit coupling."], "caution": "Some of these results are doubtful; see the notes after them.", "values": {"mean_charges_e": {"Y": null, "Ni": -1.96, "Te": -1.73}, "mean_basin_volumes_Å3": {"Y": 20.7, "Ni": 26.6, "Te": 45.4}, "electrons_outside_the_atoms_per_formula_unit": null}, "structure": {"cell": {"a": 9.772}, "sites": [["Y", "24g", 0, 0.1888, 0.3094], ["Ni", "12e", 0.1234, 0, 0.5], ["Te", "2a", 0, 0, 0]], "relaxed_in": "r²SCAN", "starting_structure": "a calculated one from the Alexandria database"}, "ground_state": {"method": "r²SCAN", "program": "our DFT code", "energy_above_hull_meV_per_atom": 13, "magnetic_order": "none"}, "notes_on_the_results": {"notes": ["The density has maxima away from the nuclei, whose 1.23 electrons per formula unit belong to no atom.", "Some are so faint that a small change of the density could remove them. Y has +1.23 e with them and about +1.12 without, so its charge is not settled.", "The basins leave out 3% of the cell, where the density is under 0.001 electrons per bohr³ or belongs to no atom."]}, "run_times": {"this_property": ["Our DFT code, r²SCAN single point with Bader charges (19 atoms, 6×6×6 k-mesh): 49 s on 4 vCPUs (AMD EPYC)."]}}